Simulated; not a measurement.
{"formula": "CoRh2Se2", "space_group": "Ibam", "property": "plasma frequency and Fermi velocity", "method": {"name": "r²SCAN", "program": "The DFT code and BoltzTraP2 26.3.1", "known_error": "In our tests on 28 metals, its plasma frequencies missed the measured ones by 13% in the median and were mostly too high, most of all in the magnets Fe and FeSn, at 1.7 and 2.6 times the measured."}, "notes": ["BoltzTraP2 interpolated the bands from 800 irreducible k-points. The sums over the Fermi surface are at 300 K, without spin–orbit coupling. The plasma frequency is Drude's, unscreened. All electrons are taken to have one mean free path λ, which isn't calculated. Correlations that make electrons heavier are left out.", "These are the figures of the magnetic order that is given, and can change much with that order.", "The remaining notes are on the crystal's structure and ground state.", "r²SCAN can give a metal moments that are too large, or that the real one lacks, and can choose the wrong order.", "r²SCAN puts the magnetic metals Cr, Fe and Co too low in energy beside many of their compounds, so this crystal's energy above the hull may be too high."], "structure": {"cell": {"a": 5.878, "b": 10.387, "c": 4.912}, "sites": [["Co", "4a", 0, 0, 0.25], ["Rh", "8j", 0.1251, 0.3874, 0], ["Se", "8j", 0.2228, 0.1479, 0]], "relaxed_in": "r²SCAN", "starting_structure": "a calculated one from the Alexandria database"}, "values": {"plasma_frequency_eV": 2.36, "rms_fermi_velocity_1e5_m_per_s": 2.76, "resistivity_times_mean_free_path_1e-16_ohm_m2": 26.7, "lowest_plasma_frequency_eV": 1.66, "highest_plasma_frequency_eV": 2.7, "resistivity_times_mean_free_path_along_best_axis_1e-16_ohm_m2": 21.0, "resistivity_times_mean_free_path_along_worst_axis_1e-16_ohm_m2": 55.6}, "ground_state": {"method": "r²SCAN", "program": "dft", "energy_above_hull_meV_per_atom": 153, "magnetic_order": "antiferromagnetic"}, "notes_on_the_results": {"notes": ["The plasma frequency is 2.70 eV along b, 2.58 along c and 1.66 along a, with a root mean square of 2.36. On their own k-mesh, these sums have 0.42 states per eV and atom at the Fermi level.", "The resistivity times λ is 21.0 × 10⁻¹⁶ Ω m² along b, 21.3 along c and 55.6 along a, with a harmonic mean of 26.7."]}, "run_times": {"this_property": ["r²SCAN single point with band energies, 9 runs (20 atoms, 300 k-points, spin-polarised): from 27 s (bands at 56 k-points) to 3.8 min (bands at 320 k-points) on 16 vCPUs, summing to 17 min.", "BoltzTraP2, band interpolation and Boltzmann transport, 4 runs (20 atoms, 18 bands): from 3 s (56 irreducible k-points) to 6 s (800 irreducible k-points) on 4 vCPUs (Intel Xeon), summing to 16 s.", "Together these used 4.6 vCPU-hours."]}}